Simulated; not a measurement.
{"formula": "Sr5In3", "space_group": "P6_3/mcm", "property": "relaxed structure and formation energy", "method": {"name": "r²SCAN", "program": "dft", "known_error": "On alloys and other crystals with few anions or none in our tests, it missed measured formation enthalpies by 0.05 eV per atom and volumes by 1.5% on average. Its competing phases and elements may have used any of our builds. Put on one zero, their energies agreed within 0.13 meV per atom in nine of ten, but about one magnetic run in fifty ended in another state."}, "notes": ["A learned potential took the relaxation's first steps, and DFT finished it. No distortion of lower symmetry was looked for, except any that an order of spins or orbitals brings, so the crystal may be unstable against one.", "The hull is built from a list of measured and predicted phases of these elements, in the same method. Most of those were relaxed by a learned potential and then loosely by DFT, which in a few left the potential's cell as it was.", "The states at the Fermi level are averaged over about 0.1 eV.", "A label such as Sr1 counts that element's sites, in the structure's order.", "The formation energy is relative to fcc Sr (ferromagnetic in r²SCAN, unlike the real metal; the moments lower that metal by about 8 meV per Sr atom) and tetragonal In."], "caution": "Some of these results are doubtful; see the notes after them.", "values": {"formation_energy_eV_per_atom": -0.418, "energy_above_hull_meV_per_atom": 45, "cohesive_energy_eV_per_atom": 2.44, "band_gap_eV": 0.0, "states_at_fermi_level_per_eV_per_atom": 0.57, "unenhanced_sommerfeld_coefficient_mJ_per_K2_per_mol_of_atoms": 1.33, "density_g_per_cm3": 4.1, "volume_Å3_per_atom": 39.65, "magnetic_order": "antiferromagnetic", "kind_of_order_is_decided_in_this_method": true, "net_moment_μB_per_formula_unit": 0.0, "dimensions_of_bonding": 3, "is_polar": false, "nearest_neighbours_Å": {"Sr–In": 3.46, "Sr–Sr": 3.51}, "neighbours": {"Sr1": "8 Sr (2 at 3.51 and 6 at 4.17 Å) and 6 In at 3.60 Å", "Sr2": "5 In (1 at 3.46, 2 at 3.55 and 2 at 3.73 Å) and 8 Sr (4 at 4.17 and 4 at 4.45 Å)", "In": "9 Sr at 3.46 to 3.73 Å"}, "lowest_mixture_of_other_formulas": [{"formula": "Sr3In2", "space_group": "C2/c", "share_of_atoms": 0.788, "formation_energy_eV_per_atom": -0.484, "structure_is_by_analogy": true}, {"formula": "Sr28In11", "space_group": "Imm2", "share_of_atoms": 0.212, "formation_energy_eV_per_atom": -0.388, "structure_is_from": "the Materials Project"}], "energy_above_that_mixture_meV_per_atom": 45}, "measured": ["Measured on Sr5In3 (I4/mcm): volume 39.25 Å³/atom (diffraction)."], "structure": {"cell": {"a": 10.217, "c": 7.017}, "sites": [["Sr", "4d", "1/3", "2/3", 0], ["Sr", "6g", 0.2685, 0, 0.25], ["In", "6g", 0.6075, 0, 0.25]], "relaxed_in": "r²SCAN", "before_relaxation": {"source": "a calculated one from the Alexandria database", "space_group": "P6_3/mcm", "cell": {"a": 10.237, "c": 7.006}, "sites": [["Sr", "4d", "1/3", "2/3", 0], ["Sr", "6g", 0.2675, 0, 0.25], ["In", "6g", 0.6065, 0, 0.25]]}}, "notes_on_the_results": {"notes": ["Another structure of this formula, a measured one (COD 7222696) in space group I4/mcm, lies 34 meV per atom below the crystal. That structure has a formation energy of −0.452 eV per atom and 39.8 Å³ per atom, and is listed with 16 atoms in its primitive cell. On its own mesh of k-points, that structure's gap is zero in r²SCAN.", "Only some starts reach its moments, and DFT often gives such a metal moments that the real one lacks, so this one's may not be real.", "In its magnetic order, a distortion strains the crystal by up to 0.2% and shifts atoms by up to 0.01 Å, which is averaged out in the structure that is given."]}, "run_times": {"relaxation_and_ground_state": ["The learned potential PET-MAD, first guess at the structure, which DFT may not use (16 atoms): 13 s on 4 vCPUs (AMD EPYC).", "r²SCAN single point, 3 runs (16 atoms): from 10 s (80 k-points, light settings) to 38 s (36 k-points, spin-polarised) on 4 vCPUs (AMD EPYC), summing to 60 s.", "r²SCAN single point, 11 runs (spin-polarised, light settings): from 11 s (16 atoms, 80 k-points) to 50 s (32 atoms, 40 k-points) on 16 vCPUs, summing to 6.0 min.", "r²SCAN relaxation, 4 runs: from 8 s (16 atoms, 175 k-points, 2 steps) to 2.1 min (32 atoms, 126 k-points, spin-polarised, 4 steps) on 16 vCPUs (AMD EPYC), summing to 2.5 min.", "r²SCAN single point with band energies (32 atoms, 126 k-points, bands at 72 k-points, spin-polarised): 2.8 min on 16 vCPUs (AMD EPYC).", "Together these used 3.1 vCPU-hours."]}}